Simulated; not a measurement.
{"formula": "Cs3Au3Bi2", "space_group": "R-3m", "property": "relaxed structure and formation energy", "method": {"name": "r²SCAN+rVV10", "program": "dft"}, "notes": ["A learned potential took the relaxation's first steps, and DFT finished it. No distortion of lower symmetry was looked for, except any that an order of spins or orbitals brings, so the crystal may be unstable against one.", "The values with spin–orbit coupling rest on a further run, with no atom moved. All the others leave it out. In our tests on four compounds of Pb, formation energies lay 0.12 eV per atom below measured enthalpies on average without the coupling, and 0.03 below with it.", "The hull is built from a list of measured and predicted phases of these elements, in the same method. Most of those were relaxed by a learned potential and then loosely by DFT, which in a few left the potential's cell as it was.", "In our tests the cohesive energies of 22 transition metals missed by 0.4 eV per atom on average, and a compound carries its elements' errors in proportion.", "Without spin–orbit coupling, which lowers free atoms of Tl, Pb, Bi and Po, the cohesive energy is too high.", "A label such as Cs1 counts that element's sites, in the structure's order.", "The formation energy is relative to bcc Cs, fcc Au and rhombohedral Bi.", "Our list of phases has no other structure of this formula, so none was compared.", "Without spin–orbit coupling, the gap in r²SCAN+rVV10 of a compound of Pb, Bi or Po can be far wider than the real one, as it is in PbTe and Bi₂Te₃.", "With spin–orbit coupling a gap in r²SCAN+rVV10 is usually too narrow, so it needn't be nearer the real one than the gap without."], "values": {"formation_energy_eV_per_atom": -0.449, "energy_above_hull_meV_per_atom": 0, "cohesive_energy_eV_per_atom": 2.81, "band_gap_eV": 1.27, "gap_is_direct": false, "least_direct_gap_eV": 1.49, "density_g_per_cm3": 7.95, "volume_Å3_per_atom": 36.76, "magnetic_order": "none", "formation_energy_with_spin_orbit_eV_per_atom": -0.414, "band_gap_with_spin_orbit_eV": 1.06, "least_direct_gap_with_spin_orbit_eV": 1.51, "dimensions_of_bonding": 3, "is_polar": false, "nearest_neighbours_Å": {"Au–Bi": 2.74, "Cs–Cs": 3.63, "Cs–Au": 3.82}, "neighbours": {"Cs1": "6 Au at 4.23 Å, 6 Bi at 4.29 Å and 6 Cs at 4.34 Å", "Cs2": "4 Cs (1 at 3.63 and 3 at 4.34 Å), 4 Bi (1 at 3.76 and 3 at 3.88 Å) and 6 Au at 3.82 Å", "Au": "2 Bi at 2.74 Å (180° apart), 4 Au at 3.36 Å and 6 Cs (4 at 3.82 and 2 at 4.23 Å)", "Bi": "3 Au at 2.74 Å and 7 Cs (1 at 3.76, 3 at 3.88 and 3 at 4.29 Å)"}, "lowest_mixture_of_other_formulas": [{"formula": "Cs2Au3Bi2", "space_group": "C2/m", "share_of_atoms": 0.515, "formation_energy_eV_per_atom": -0.367, "structure_is_by_analogy": true}, {"formula": "Cs2AuBi", "space_group": "Cmcm", "share_of_atoms": 0.412, "formation_energy_eV_per_atom": -0.536, "structure_is_by_analogy": true}, {"formula": "Cs3Au7", "space_group": "Cmmm", "share_of_atoms": 0.073, "formation_energy_eV_per_atom": -0.276, "structure_is_by_analogy": true}], "energy_above_that_mixture_meV_per_atom": -19}, "structure": {"cell": {"a": 6.72, "c": 22.559}, "sites": [["Cs", "3a", 0, 0, 0], ["Cs", "6c", 0, 0, 0.4195], ["Au", "9d", 0.5, 0, 0.5], ["Bi", "6c", 0, 0, 0.2526]], "relaxed_in": "r²SCAN+rVV10", "before_relaxation": {"source": "a calculated one, made by putting other elements into a structure from the Materials Project or the Crystallography Open Database and relaxing it with the learned potential PET-OMat", "space_group": "R-3m", "cell": {"a": 7.098, "c": 22.656}, "sites": [["Cs", "3a", 0, 0, 0], ["Cs", "6c", 0, 0, 0.4179], ["Au", "9d", 0.5, 0, 0.5], ["Bi", "6c", 0, 0, 0.2486]]}}, "notes_on_the_results": {"notes": ["The relaxed crystal is itself among the listed phases, one from OQMD.", "No moments survive from a start with parallel spins.", "The band gap is indirect, from a point near k = (0.19, 0.41, 1) to the zone-boundary point k = (0, 0, 1.5). The least direct gap lies at the zone-boundary point k = (0, 0.5, 1). Here k is in the reciprocal axes of the conventional cell."], "on_the_method": {"known_error": "On compounds with a large volume per atom in our tests, it missed measured formation enthalpies by 0.06 eV per atom and volumes by 1.7% on average. Its competing phases and elements may have used any of our builds. Put on one zero, their energies agreed within 0.13 meV per atom in nine of ten, but about one magnetic run in fifty ended in another state."}}, "run_times": {"relaxation_and_ground_state": ["r²SCAN+rVV10 single point, 2 runs (8 atoms): 5 s (25 k-points) and 13 s (36 k-points, spin-polarised) on 4 vCPUs (Intel Xeon).", "r²SCAN+rVV10 relaxation (8 atoms, 36 k-points, 6 steps): 13 s on 4 vCPUs (AMD EPYC).", "r²SCAN+rVV10 relaxation (8 atoms, 196 k-points, 4 steps): 12 s on 16 vCPUs (AMD EPYC).", "r²SCAN+rVV10 single point with band energies, 2 runs (8 atoms, 36 k-points): 9 s (bands at 17 k-points) and 14 s (bands at 40 k-points) on 4 vCPUs.", "r²SCAN+rVV10+SOC single point with band energies, 2 runs (8 atoms, 25 k-points): 7 s (bands at 10 k-points) and 8 s (with a search for the band edges over many further k-points) on 16 vCPUs (AMD EPYC).", "Together these used 11 vCPU-minutes."]}}